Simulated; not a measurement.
{"material": "amorphous Si₈₁Y₁₄Al₅ oxynitride with 56% N", "family": "silicate glasses and oxynitrides", "design": {"base": "Si", "second": "Y", "second_percent": 14, "third": "Al", "third_percent": 5, "fourth": null, "fourth_percent": 0, "nitrogen": 56}, "nominal_atomic_percent": {"Al": 2.01, "N": 33.49, "O": 26.32, "Si": 32.55, "Y": 5.63}, "method": "One cell of this glass, which learned potentials quenched from the melt and DFT then relaxed. One cell's values scatter about the glass's. Springs kept the hot anions from pairing. So fast a quench leaves more disorder than a real glass has, and the composition may really crystallise or unmix. VASP then calculated the cells in r²SCAN+rVV10 at one k-point, without spin. A cell counts as relaxed if no force is over 0.15 eV/Å. A learned potential proposes how the ions follow a strain or a field, and directions in which it slides are pinned. That can leave one cell's modulus a fifth too high. The moduli are Voigt's averages, an upper bound. Neighbours are counted within 1.32 times the cation's usual distance to its three nearest anions, and their means are over the cations. The mean bond length averages each kind of bond's median. The formation energy is from the elements' crystals and molecules, whose runs had their own cutoff and k-meshes, with no correction. The electrons' responses are plain r²SCAN's. The spectrum is of independent electrons on a finer mesh, with the empty bands raised by HSE06's shift. Tauc's line is fitted where α is 30,000 to 200,000 per cm, and no gap is given where it ends well below the cells' lowest transitions. The index is at 633 nm, from ε∞ in a finite field, with that spectrum's dispersion.", "check_against_measurements": {"summary": "Against measurements on dense films and bulk glasses of oxides and oxynitrides, this method's mean error, and its root-mean-square error in a change, were: density 1% low and 5% (45 cases); Young's modulus 18% low and 21% (29 cases); index 1% high and 3% (34 cases); dielectric constant κ 3% low and 37% (76 cases); Tauc gap 13% low and 23% (31 cases, and 1 with no value). Over amorphous materials of all sorts, they were 1% high and 2% for 50 bond lengths, and 1% high and 13% for 53 coordination numbers. No formation energy or thermal conductivity was compared.", "properties": {"density": {"bar": "met", "least_change_taken_as_resolved": "12%"}, "Young's modulus": {"bar": "missed, with an error in a change of 21% (23% among films), against a bar of 11% and 64% for predicting no change", "least_change_taken_as_resolved": "26%"}, "refractive index": {"bar": "missed, with an error in a change of 4.1% among films, against a bar of 3.5% and 19% for predicting no change", "least_change_taken_as_resolved": "7%"}, "dielectric constant κ": {"bar": "missed, with an error in a change of 37% (45% among films), against a bar of 15% and 90% for predicting no change", "least_change_taken_as_resolved": "45%"}, "Tauc gap": {"bar": "missed, with an error in a change of 23%, against a bar of 9% and 39% for predicting no change", "least_change_taken_as_resolved": "26%"}, "mean bond length": {"bar": "missed, with an error in a change of 2.7% among films, against a bar of 2% and 22% for predicting no change", "least_change_taken_as_resolved": "4%"}, "mean coordination number": {"bar": "missed, with an error in a change of 13% (15% among films), against a bar of 10% and 69% for predicting no change", "least_change_taken_as_resolved": "17%"}}}, "atoms_in_the_cell": {"Al": 2, "N": 34, "O": 27, "Si": 33, "Y": 6}, "density_g_per_cm3": 3.18, "youngs_modulus_gpa": 140.283, "mean_coordination": 4.293, "mean_bond_length_angstrom": 1.843, "formation_energy_ev_per_atom": -1.994, "bulk_modulus_gpa": 90.952, "shear_modulus_gpa": 56.432, "failures": [], "structure_from_the_learned_potential": {"cubic_cell_side_angstrom": 10.805, "positions_angstrom": {"Al": [[8.548, 4.288, 7.167], [3.425, 7.641, 4.458]], "N": [[9.339, 10.404, 3.681], [7.464, 7.527, 9.198], [7.423, 4.519, 5.744], [1.768, 9.496, 6.649], [7.489, 0.94, 2.831], [3.055, 1.106, 5.429], [6.536, 10.44, 10.064], [9.461, 2.813, 7.646], [2.793, 6.454, 3.353], [1.474, 2.23, 0.648], [1.244, 0.566, 9.117], [5.417, 6.58, 7.68], [7.401, 2.462, 9.731], [3.609, 5.746, 9.707], [2.533, 8.484, 0.822], [2.354, 3.964, 4.498], [4.806, 5.055, 4.976], [8.2, 6.57, 3.885], [5.533, 10.733, 5.561], [3.051, 6.966, 6.224], [4.704, 1.301, 3.265], [10.307, 9.201, 8.305], [3.559, 0.01, 10.629], [5.324, 7.55, 4.956], [6.408, 3.593, 3.125], [3.394, 8.443, 8.675], [9.242, 0.842, 9.529], [6.411, 9.064, 7.017], [5.576, 1.844, 0.832], [6.006, 6.549, 2.221], [0.899, 2.5, 6.059], [6.84, 8.999, 3.822], [0.279, 8.398, 2.655], [1.108, 10.708, 1.252]], "O": [[10.314, 8.657, 5.421], [8.077, 4.854, 8.751], [9.221, 1.956, 5.006], [8.324, 8.948, 1.728], [4.53, 0.462, 7.938], [10.147, 3.446, 10.253], [4.613, 3.185, 9.461], [5.503, 2.55, 5.564], [4.779, 7.944, 10.432], [1.739, 1.676, 3.242], [1.158, 7.24, 8.083], [7.94, 7.014, 6.545], [0.984, 10.467, 4.411], [3.258, 9.388, 4.3], [6.1, 4.44, 0.493], [5.327, 9.93, 1.473], [9.966, 6.446, 9.174], [8.356, 6.234, 0.41], [1.928, 3.639, 9.414], [9.804, 5.306, 6.094], [1.04, 5.02, 0.775], [10.074, 1.938, 2.456], [3.195, 4.014, 7.419], [0.098, 8.286, 10.723], [10.336, 0.324, 6.933], [4.138, 4.553, 2.274], [7.199, 0.709, 7.701]], "Si": [[4.398, 7.032, 9.024], [6.045, 9.145, 5.321], [9.034, 1.261, 3.543], [6.115, 3.917, 4.873], [5.868, 10.69, 7.261], [7.863, 9.99, 2.916], [9.095, 2.618, 9.327], [3.456, 9.039, 10.305], [3.483, 4.979, 3.789], [5.965, 3.046, 10.462], [0.901, 3.677, 10.711], [0.023, 9.487, 6.703], [8.403, 6.19, 9.592], [4.717, 6.353, 6.129], [6.078, 1.942, 2.516], [10.145, 1.969, 6.36], [1.879, 0.719, 10.659], [5.343, 0.238, 0.254], [10.632, 9.387, 3.938], [10.481, 0.071, 8.742], [0.946, 8.968, 1.205], [6.612, 7.268, 3.62], [0.74, 1.473, 1.983], [8.394, 5.914, 5.407], [2.345, 10.331, 5.285], [7.51, 0.755, 9.309], [6.891, 7.577, 7.65], [1.966, 2.374, 4.726], [5.802, 4.863, 2.054], [2.41, 8.063, 7.382], [10.796, 7.797, 9.138], [3.43, 4.27, 9.013], [4.769, 1.25, 4.91]], "Y": [[1.342, 4.851, 6.311], [2.874, 6.19, 1.127], [3.442, 10.54, 2.352], [2.833, 1.69, 7.752], [9.453, 6.906, 2.059], [6.792, 8.256, 0.37]]}}, "structure_relaxed_by_dft": {"cubic_cell_side_angstrom": 10.815, "positions_angstrom": {"Al": [[8.558, 4.288, 7.18], [3.423, 7.648, 4.475]], "N": [[9.354, 10.412, 3.662], [7.481, 7.536, 9.217], [7.432, 4.525, 5.757], [1.767, 9.504, 6.646], [7.494, 0.942, 2.845], [3.056, 1.11, 5.428], [6.527, 10.461, 10.056], [9.478, 2.814, 7.652], [2.791, 6.461, 3.367], [1.473, 2.228, 0.646], [1.245, 0.552, 9.127], [5.424, 6.596, 7.696], [7.416, 2.472, 9.748], [3.601, 5.746, 9.719], [2.531, 8.496, 0.824], [2.358, 3.972, 4.51], [4.818, 5.062, 4.981], [8.201, 6.579, 3.9], [5.516, 10.733, 5.576], [3.061, 6.976, 6.236], [4.707, 1.306, 3.267], [10.31, 9.211, 8.301], [3.557, 0.006, 10.651], [5.335, 7.561, 4.973], [6.413, 3.601, 3.13], [3.402, 8.45, 8.686], [9.243, 0.841, 9.529], [6.421, 9.08, 7.031], [5.591, 1.849, 0.833], [6.015, 6.561, 2.227], [0.907, 2.506, 6.067], [6.846, 9.015, 3.837], [0.276, 8.397, 2.652], [1.097, 10.717, 1.254]], "O": [[10.321, 8.67, 5.417], [8.09, 4.859, 8.764], [9.247, 1.955, 5.007], [8.317, 8.939, 1.741], [4.523, 0.463, 7.95], [10.177, 3.446, 10.248], [4.628, 3.184, 9.472], [5.523, 2.544, 5.56], [4.771, 7.932, 10.461], [1.743, 1.683, 3.24], [1.156, 7.255, 8.082], [7.939, 7.028, 6.555], [0.983, 10.479, 4.403], [3.259, 9.392, 4.305], [6.111, 4.449, 0.498], [5.337, 9.948, 1.474], [9.982, 6.45, 9.181], [8.383, 6.224, 0.417], [1.939, 3.62, 9.407], [9.815, 5.318, 6.106], [1.075, 5.02, 0.765], [10.085, 1.948, 2.456], [3.209, 4.02, 7.42], [0.098, 8.311, 10.72], [10.351, 0.33, 6.934], [4.146, 4.564, 2.284], [7.192, 0.735, 7.697]], "Si": [[4.401, 7.029, 9.039], [6.054, 9.157, 5.336], [9.046, 1.259, 3.542], [6.126, 3.922, 4.881], [5.868, 10.702, 7.272], [7.865, 10.003, 2.921], [9.11, 2.618, 9.334], [3.457, 9.046, 10.319], [3.488, 4.986, 3.802], [5.979, 3.056, 10.477], [0.919, 3.672, 10.714], [0.02, 9.501, 6.701], [8.418, 6.196, 9.609], [4.729, 6.355, 6.143], [6.084, 1.946, 2.519], [10.163, 1.972, 6.367], [1.878, 0.715, 10.671], [5.345, 0.247, 0.248], [10.642, 9.394, 3.931], [10.49, 0.065, 8.759], [0.941, 8.974, 1.202], [6.616, 7.281, 3.631], [0.74, 1.475, 1.982], [8.394, 5.927, 5.423], [2.343, 10.345, 5.284], [7.51, 0.765, 9.308], [6.899, 7.593, 7.669], [1.968, 2.379, 4.726], [5.813, 4.873, 2.061], [2.415, 8.076, 7.388], [10.8, 7.809, 9.139], [3.444, 4.268, 9.02], [4.771, 1.25, 4.914]], "Y": [[1.339, 4.857, 6.335], [2.894, 6.208, 1.136], [3.446, 10.544, 2.356], [2.832, 1.692, 7.762], [9.464, 6.883, 2.082], [6.789, 8.273, 0.376]]}}, "run_times": ["melt and quench on the learned potential PET-MAD-S 1.6 (with VASP's single points, to correct its pressure), 6 runs (97 to 102 atoms): 4,097 to 6,505 s each on 4 vCPUs (AMD EPYC, Intel Xeon).", "r²SCAN+rVV10 relaxation in VASP, 6 runs (97 to 102 atoms): 164 to 439 s each on 16 vCPUs (AMD EPYC, Intel Xeon).", "r²SCAN response to a field in VASP, 4 runs (97 to 102 atoms): 636 to 1,501 s each on 16 vCPUs (AMD EPYC, Intel Xeon).", "r²SCAN+rVV10 force constants in VASP, 4 runs (97 to 102 atoms): 346 to 891 s each on 16 vCPUs (AMD EPYC).", "r²SCAN+rVV10 elastic constants in VASP, 6 runs (97 to 102 atoms): 531 to 984 s each on 16 vCPUs (AMD EPYC, Intel Xeon).", "HSE06 levels in VASP, 4 runs (97 to 102 atoms): 83 to 101 s each on 16 vCPUs (AMD EPYC, Intel Xeon).", "r²SCAN optical spectrum in VASP, 4 runs (97 to 102 atoms): 305 to 882 s each on 16 vCPUs (AMD EPYC, Intel Xeon)."]}